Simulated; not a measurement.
{"series": "Adatoms on two layers of pseudomorphic Co on Cu(100)", "what_changes": "the adatom", "about": "These values are gathered from the members' own records, and the series may have further members that aren't given here. A pair of members is compared in the methods that have both. The methods disagree on it if two put it in opposite orders, each by more than any stated margin, and it's otherwise too close to tell if one is within that margin. Signs are counted likewise. A percentage is null where the mean size is within the margin. Agreement between methods doesn't show that they're right.", "quantities": [{"quantity": "barrier for hopping, in the easiest direction, in eV", "methods_and_checks": ["Plane-wave PAW in the DFT code. Sites and paths were searched on a learned potential that was corrected to each member's first method, and were converged in every semilocal one, while any hybrid's values are single points. A barrier for hopping is the highest saddle on the lowest route that was found from the adatom's lowest site to a copy of it, less that site's energy. On flat faces, mostly of metals, r²SCAN+rVV10's barriers have a median error of 26% against 87 measurements, which misses our mark of 20%. No strained, capped, alloyed or partly covered metal was among them."], "members": [{"member": "Co", "PBEsol": 0.798, "r²SCAN+rVV10": 0.763, "RPBE": 0.714}, {"member": "Cu", "PBEsol": 0.504, "r²SCAN+rVV10": 0.514, "RPBE": 0.406}, {"member": "Mo", "note": "Its own record lists a doubt.", "PBEsol": 0.655, "r²SCAN+rVV10": 0.387, "RPBE": 0.575}, {"member": "Ru", "PBEsol": 0.929, "r²SCAN+rVV10": 0.896, "RPBE": 0.872}], "agreement": {"margin": 0.02, "all methods": {"on_each_member's_sign": {"agree": 4, "disagree": 0}, "on_each_pair's_order": {"agree": 5, "disagree": 1}}, "r²SCAN+rVV10 against PBEsol": {"on_each_member's_sign": {"agree": 4, "disagree": 0}, "on_each_pair's_order": {"agree": 5, "disagree": 1}, "mean_difference": -0.0815, "mean_absolute_difference_as_percent_of_the_mean_size": 12.0, "mean_absolute_difference_in_changes_between_members_as_percent_of_their_mean_size": 59.0}, "RPBE against PBEsol": {"on_each_member's_sign": {"agree": 4, "disagree": 0}, "on_each_pair's_order": {"agree": 6, "disagree": 0}, "mean_difference": -0.0798, "mean_absolute_difference_as_percent_of_the_mean_size": 11.1, "mean_absolute_difference_in_changes_between_members_as_percent_of_their_mean_size": 9.0}}}, {"quantity": "barrier for exchange with a surface atom, in eV", "methods_and_checks": ["Plane-wave PAW in the DFT code. Sites and paths were searched on a learned potential that was corrected to each member's first method, and were converged in every semilocal one, while any hybrid's values are single points. In an exchange the adatom takes a surface atom's place, and that atom becomes the adatom. On flat faces, mostly of metals, r²SCAN+rVV10's barriers have a median error of 26% against 87 measurements, which misses our mark of 20%. No strained, capped, alloyed or partly covered metal was among them."], "members": [{"member": "Co", "PBEsol": 0.803, "r²SCAN+rVV10": 1.294, "RPBE": 0.795}, {"member": "Cu", "PBEsol": 1.022, "r²SCAN+rVV10": 1.32, "RPBE": 0.978}, {"member": "Mo", "note": "Its own record lists a doubt.", "PBEsol": 0.524, "r²SCAN+rVV10": 0.93, "RPBE": 0.425}, {"member": "Ru", "PBEsol": 0.85, "r²SCAN+rVV10": 1.459, "RPBE": 0.872}], "agreement": {"margin": 0.02, "all methods": {"on_each_member's_sign": {"agree": 4, "disagree": 0}, "on_each_pair's_order": {"agree": 5, "disagree": 1}}, "r²SCAN+rVV10 against PBEsol": {"on_each_member's_sign": {"agree": 4, "disagree": 0}, "on_each_pair's_order": {"agree": 5, "disagree": 1}, "mean_difference": 0.451, "mean_absolute_difference_as_percent_of_the_mean_size": 56.4, "mean_absolute_difference_in_changes_between_members_as_percent_of_their_mean_size": 66.1}, "RPBE against PBEsol": {"on_each_member's_sign": {"agree": 4, "disagree": 0}, "on_each_pair's_order": {"agree": 6, "disagree": 0}, "mean_difference": -0.0323, "mean_absolute_difference_as_percent_of_the_mean_size": 5.4, "mean_absolute_difference_in_changes_between_members_as_percent_of_their_mean_size": 25.9}}}, {"quantity": "adsorption energy, in eV", "methods_and_checks": ["Plane-wave PAW in the DFT code. Sites and paths were searched on a learned potential that was corrected to each member's first method, and were converged in every semilocal one, while any hybrid's values are single points. An adsorption energy is from the clean slab and the free atom, and is negative where the atom binds. Against 26 measured adsorption energies of metal atoms, nearly all on metals, r²SCAN+rVV10's median error is 26% (0.53 eV; always guessing the measured median gives 15%), and it binds too strongly in 21. That misses our mark of 10%."], "members": [{"member": "Co", "PBEsol": -5.006, "r²SCAN+rVV10": -4.001, "RPBE": -3.681}, {"member": "Cu", "PBEsol": -3.593, "r²SCAN+rVV10": -3.431, "RPBE": -2.693}, {"member": "Mo", "note": "Its own record lists a doubt.", "PBEsol": -5.257, "r²SCAN+rVV10": -3.118, "RPBE": -3.523}, {"member": "Ru", "PBEsol": -6.064, "r²SCAN+rVV10": -5.109, "RPBE": -4.635}], "agreement": {"margin": 0.02, "all methods": {"on_each_member's_sign": {"agree": 4, "disagree": 0}, "on_each_pair's_order": {"agree": 4, "disagree": 2}}, "r²SCAN+rVV10 against PBEsol": {"on_each_member's_sign": {"agree": 4, "disagree": 0}, "on_each_pair's_order": {"agree": 4, "disagree": 2}, "mean_difference": 1.07, "mean_absolute_difference_as_percent_of_the_mean_size": 21.4, "mean_absolute_difference_in_changes_between_members_as_percent_of_their_mean_size": 78.0}, "RPBE against PBEsol": {"on_each_member's_sign": {"agree": 4, "disagree": 0}, "on_each_pair's_order": {"agree": 5, "disagree": 1}, "mean_difference": 1.35, "mean_absolute_difference_as_percent_of_the_mean_size": 27.0, "mean_absolute_difference_in_changes_between_members_as_percent_of_their_mean_size": 34.0}}}]}